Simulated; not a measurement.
{"formula": "LiNd2IrO6", "space_group": "P2_1/c", "property": "infrared spectrum", "method": {"name": "r²SCAN, from the harmonic vibrations at Γ and the Born charges, with those charges from Berry phases, and with the electronic permittivity in HSE06", "program": "our DFT code", "known_error": "In our tests of r²SCAN on 200 measured infrared and Raman lines of 41 crystals, half of the frequencies were within 1.6% and nine in ten within 7%, soft ones worst, but no intensity was compared with a measurement; none of those tests used our PAW files with 4f in the core or was on a magnet."}, "notes": ["In our tests HSE06's electronic permittivity was 5% below the measured one in MnO, and 7 to 25% below PBEsol+U's in four oxides.", "By symmetry, the optical modes are 12Ag + 12Bg, seen in Raman spectra alone; and 17Au + 16Bu, seen in infrared spectra alone.", "Only a few kinds of bond are examined in naming a mode's motion, so it may also stretch others.", "The magnetic order has less symmetry than the atoms, and the modes are averaged over its domains, so any splitting that it causes is left out.", "The lines are at their harmonic, transverse frequencies. Stability away from Γ wasn't calculated. Intensities are areas, averaged over directions and for a mole of the formula as it's written. A relative one has the largest as 100, and is null where symmetry forbids the line. Brackets give the direction of the field that is absorbed. Only the main shares of the kinetic energy are given.", "The values leave out spin–orbit coupling.", "The remaining notes are on the crystal's structure and ground state.", "Nd is calculated as trivalent, with its 4f electrons held in the core, so their moment and levels are left out. Its PAW file is pslibrary's, regenerated with an added f projector that was set by agreement with VASP.", "The ground state's values with spin–orbit coupling are our DFT code's without it, plus the changes that VASP finds in r²SCAN, since our DFT code can't add it with our PAW files that hold 4f electrons in the core.", "The magnetic orders were compared without spin–orbit coupling, which is strong on Ir, and can change which is lowest.", "r²SCAN can choose the wrong magnetic order, or give one to a crystal that really has none."], "caution": "Some of these results are doubtful; see the notes after them.", "values": {"infrared_active_lines": 33, "strongest_line_cm-1": 563, "its_intensity_km_per_mol": 798, "total_intensity_km_per_mol": 8907, "highest_polar_longitudinal_frequency_cm-1": 703, "lines": [{"frequency_cm-1": 78, "symmetry": "Au (∥ b)", "relative_intensity": 0, "raman_active": false, "kinetic_energy": "Nd 55%, Ir 33%"}, {"frequency_cm-1": 97, "symmetry": "Bg", "relative_intensity": null, "raman_active": true, "kinetic_energy": "Nd 96%"}, {"frequency_cm-1": 100, "symmetry": "Au (∥ b)", "relative_intensity": 0, "raman_active": false, "kinetic_energy": "Nd 83%"}, {"frequency_cm-1": 102, "symmetry": "Ag", "relative_intensity": null, "raman_active": true, "kinetic_energy": "Nd 94%"}, {"frequency_cm-1": 107, "symmetry": "Bu (⊥ b)", "relative_intensity": 2, "raman_active": false, "kinetic_energy": "Ir 51%, Nd 39%", "motion": "shifts IrO₆ groups"}, {"frequency_cm-1": 134, "symmetry": "Ag", "relative_intensity": null, "raman_active": true, "kinetic_energy": "Nd 96%"}, {"frequency_cm-1": 138, "symmetry": "Bu (⊥ b)", "relative_intensity": 47, "raman_active": false, "kinetic_energy": "Nd 47%, Ir 42%"}, {"frequency_cm-1": 141, "symmetry": "Au (∥ b)", "relative_intensity": 7, "raman_active": false, "kinetic_energy": "Ir 60%, Nd 26%", "motion": "shifts IrO₆ groups"}, {"frequency_cm-1": 143, "symmetry": "Ag", "relative_intensity": null, "raman_active": true, "kinetic_energy": "Nd 93%"}, {"frequency_cm-1": 149, "symmetry": "Bg", "relative_intensity": null, "raman_active": true, "kinetic_energy": "Nd 93%"}, {"frequency_cm-1": 155, "symmetry": "Bu (⊥ b)", "relative_intensity": 18, "raman_active": false, "kinetic_energy": "Nd 46%, Ir 44%"}, {"frequency_cm-1": 158, "symmetry": "Au (∥ b)", "relative_intensity": 11, "raman_active": false, "kinetic_energy": "Ir 68%, Nd 16%, O 15%", "motion": "shifts IrO₆ groups"}, {"frequency_cm-1": 164, "symmetry": "Bg", "relative_intensity": null, "raman_active": true, "kinetic_energy": "Nd 92%"}, {"frequency_cm-1": 170, "symmetry": "Bu (⊥ b)", "relative_intensity": 23, "raman_active": false, "kinetic_energy": "Nd 57%, Ir 24%, O 18%"}, {"frequency_cm-1": 175, "symmetry": "Au (∥ b)", "relative_intensity": 21, "raman_active": false, "kinetic_energy": "Nd 57%, Ir 34%"}, {"frequency_cm-1": 231, "symmetry": "Bg", "relative_intensity": null, "raman_active": true, "kinetic_energy": "O 98%", "motion": "turns IrO₆ groups"}, {"frequency_cm-1": 236, "symmetry": "Ag", "relative_intensity": null, "raman_active": true, "kinetic_energy": "O 91%", "motion": "turns IrO₆ groups"}, {"frequency_cm-1": 258, "symmetry": "Au (∥ b)", "relative_intensity": 59, "raman_active": false, "kinetic_energy": "Li 80%, O 17%"}, {"frequency_cm-1": 262, "symmetry": "Bg", "relative_intensity": null, "raman_active": true, "kinetic_energy": "O 95%", "motion": "turns IrO₆ groups"}, {"frequency_cm-1": 267, "symmetry": "Bu (⊥ b)", "relative_intensity": 23, "raman_active": false, "kinetic_energy": "Li 91%"}, {"frequency_cm-1": 271, "symmetry": "Ag", "relative_intensity": null, "raman_active": true, "kinetic_energy": "O 99%", "motion": "turns IrO₆ groups"}, {"frequency_cm-1": 291, "symmetry": "Bg", "relative_intensity": null, "raman_active": true, "kinetic_energy": "O 94%", "motion": "turns IrO₆ groups"}, {"frequency_cm-1": 292, "symmetry": "Ag", "relative_intensity": null, "raman_active": true, "kinetic_energy": "O 99%", "motion": "turns IrO₆ groups"}, {"frequency_cm-1": 300, "symmetry": "Au (∥ b)", "relative_intensity": 7, "raman_active": false, "kinetic_energy": "O 71%, Li 27%", "motion": "bends IrO₆ groups"}, {"frequency_cm-1": 310, "symmetry": "Bu (⊥ b)", "relative_intensity": 56, "raman_active": false, "kinetic_energy": "O 91%", "motion": "bends IrO₆ groups"}, {"frequency_cm-1": 315, "symmetry": "Au (∥ b)", "relative_intensity": 0, "raman_active": false, "kinetic_energy": "O 57%, Li 35%", "motion": "bends IrO₆ groups"}, {"frequency_cm-1": 320, "symmetry": "Bu (⊥ b)", "relative_intensity": 41, "raman_active": false, "kinetic_energy": "Li 72%, O 23%"}, {"frequency_cm-1": 336, "symmetry": "Au (∥ b)", "relative_intensity": 20, "raman_active": false, "kinetic_energy": "O 83%", "motion": "bends IrO₆ groups"}, {"frequency_cm-1": 339, "symmetry": "Bu (⊥ b)", "relative_intensity": 41, "raman_active": false, "kinetic_energy": "O 69%, Li 17%", "motion": "bends IrO₆ groups"}, {"frequency_cm-1": 348, "symmetry": "Au (∥ b)", "relative_intensity": 57, "raman_active": false, "kinetic_energy": "O 64%, Li 28%", "motion": "bends IrO₆ groups"}, {"frequency_cm-1": 348, "symmetry": "Bu (⊥ b)", "relative_intensity": 65, "raman_active": false, "kinetic_energy": "O 85%", "motion": "bends IrO₆ groups"}, {"frequency_cm-1": 354, "symmetry": "Ag", "relative_intensity": null, "raman_active": true, "kinetic_energy": "O 96%", "motion": "bends IrO₆ groups"}, {"frequency_cm-1": 359, "symmetry": "Au (∥ b)", "relative_intensity": 10, "raman_active": false, "kinetic_energy": "O 82%", "motion": "bends IrO₆ groups"}, {"frequency_cm-1": 365, "symmetry": "Bg", "relative_intensity": null, "raman_active": true, "kinetic_energy": "O 97%", "motion": "bends IrO₆ groups"}, {"frequency_cm-1": 368, "symmetry": "Bu (⊥ b)", "relative_intensity": 58, "raman_active": false, "kinetic_energy": "O 85%", "motion": "bends IrO₆ groups"}, {"frequency_cm-1": 386, "symmetry": "Ag", "relative_intensity": null, "raman_active": true, "kinetic_energy": "O 99%", "motion": "bends IrO₆ groups"}, {"frequency_cm-1": 392, "symmetry": "Au (∥ b)", "relative_intensity": 72, "raman_active": false, "kinetic_energy": "Li 65%, O 33%"}, {"frequency_cm-1": 399, "symmetry": "Bu (⊥ b)", "relative_intensity": 43, "raman_active": false, "kinetic_energy": "O 54%, Li 39%"}, {"frequency_cm-1": 419, "symmetry": "Ag", "relative_intensity": null, "raman_active": true, "kinetic_energy": "O 100%", "motion": "bends IrO₆ groups"}, {"frequency_cm-1": 421, "symmetry": "Bg", "relative_intensity": null, "raman_active": true, "kinetic_energy": "O 98%", "motion": "bends IrO₆ groups"}, {"frequency_cm-1": 423, "symmetry": "Bu (⊥ b)", "relative_intensity": 87, "raman_active": false, "kinetic_energy": "Li 49%, O 46%"}, {"frequency_cm-1": 431, "symmetry": "Au (∥ b)", "relative_intensity": 41, "raman_active": false, "kinetic_energy": "O 88%", "motion": "bends IrO₆ groups"}, {"frequency_cm-1": 443, "symmetry": "Au (∥ b)", "relative_intensity": 1, "raman_active": false, "kinetic_energy": "O 78%, Li 21%", "motion": "bends IrO₆ groups"}, {"frequency_cm-1": 450, "symmetry": "Bg", "relative_intensity": null, "raman_active": true, "kinetic_energy": "O 100%", "motion": "bends IrO₆ groups"}, {"frequency_cm-1": 465, "symmetry": "Bu (⊥ b)", "relative_intensity": 2, "raman_active": false, "kinetic_energy": "O 97%", "motion": "bends IrO₆ groups"}, {"frequency_cm-1": 527, "symmetry": "Ag", "relative_intensity": null, "raman_active": true, "kinetic_energy": "O 100%", "motion": "stretches Ir–O antisymmetrically"}, {"frequency_cm-1": 548, "symmetry": "Bg", "relative_intensity": null, "raman_active": true, "kinetic_energy": "O 100%", "motion": "stretches Ir–O"}, {"frequency_cm-1": 562, "symmetry": "Au (∥ b)", "relative_intensity": 27, "raman_active": false, "kinetic_energy": "O 87%", "motion": "stretches Ir–O antisymmetrically"}, {"frequency_cm-1": 562, "symmetry": "Bu (⊥ b)", "relative_intensity": 61, "raman_active": false, "kinetic_energy": "O 87%", "motion": "stretches Ir–O antisymmetrically"}, {"frequency_cm-1": 563, "symmetry": "Bu (⊥ b)", "relative_intensity": 100, "raman_active": false, "kinetic_energy": "O 89%", "motion": "stretches Ir–O antisymmetrically"}, {"frequency_cm-1": 572, "symmetry": "Ag", "relative_intensity": null, "raman_active": true, "kinetic_energy": "O 100%", "motion": "stretches Ir–O antisymmetrically"}, {"frequency_cm-1": 586, "symmetry": "Au (∥ b)", "relative_intensity": 34, "raman_active": false, "kinetic_energy": "O 87%", "motion": "stretches Ir–O antisymmetrically"}, {"frequency_cm-1": 593, "symmetry": "Bu (⊥ b)", "relative_intensity": 35, "raman_active": false, "kinetic_energy": "O 88%", "motion": "stretches Ir–O antisymmetrically"}, {"frequency_cm-1": 611, "symmetry": "Bg", "relative_intensity": null, "raman_active": true, "kinetic_energy": "O 100%", "motion": "stretches Ir–O"}, {"frequency_cm-1": 617, "symmetry": "Au (∥ b)", "relative_intensity": 50, "raman_active": false, "kinetic_energy": "O 85%", "motion": "stretches Ir–O antisymmetrically"}, {"frequency_cm-1": 644, "symmetry": "Bg", "relative_intensity": null, "raman_active": true, "kinetic_energy": "O 100%", "motion": "stretches Ir–O"}, {"frequency_cm-1": 685, "symmetry": "Ag", "relative_intensity": null, "raman_active": true, "kinetic_energy": "O 100%", "motion": "stretches Ir–O symmetrically"}]}, "structure": {"cell": {"a": 5.4, "b": 5.726, "c": 9.342, "beta": 123.53}, "sites": [["Li", "2a", 0, 0, 0], ["Nd", "4e", 0.2296, 0.0693, 0.7457], ["Ir", "2d", 0.5, 0, 0.5], ["O", "4e", 0.1523, 0.1906, 0.4515], ["O", "4e", 0.2747, 0.7162, 0.4527], ["O", "4e", 0.3421, 0.0261, 0.2514]], "relaxed_in": "r²SCAN", "starting_structure": "a measured one from the Crystallography Open Database"}, "ground_state": {"method": "r²SCAN", "program": "our DFT code", "energy_above_hull_meV_per_atom": 0, "magnetic_order_without_4f_moments": "antiferromagnetic"}, "notes_on_the_results": {"notes": ["The second strongest line, at 423 cm⁻¹, is 87% as strong as the strongest, so a small error could make them change places.", "The Born charges, as means over directions and each element's atoms, are 1.50 for Li, 4.10 for Nd, 4.62 for Ir and −2.39 for O. A line's dipole needn't follow from the mean Born charges, since their principal values run from 3.20 to 6.53 for Ir and from −3.89 to −1.58 for O.", "The remaining notes are on the crystal's structure and ground state.", "The ground state's band edges weren't searched for again with spin–orbit coupling, so its gap with that may be too wide.", "Without a U, the gap in r²SCAN of a compound with moments on an open d shell can be several times too narrow.", "By the formula's charges, its Ir has four 5d electrons, and in an octahedron spin–orbit coupling usually leaves such an ion with no moment (J = 0). So the real crystal may well have no moments on Ir, and no order of them. In our tests K₂OsBr₆ and Ba₂YIrO₆ kept their moments even with the coupling, though both are really non-magnetic (Warzanowski et al., doi:10.1103/PhysRevB.108.125120, 2023; and Hammerath et al., arXiv:1707.06027, 2017)."]}, "run_times": {"this_property": ["Our DFT code, r²SCAN finite-difference Γ-point phonons with their ground state (40 atoms, 80 k-points, spin-polarised): 4.2 h on 16 vCPUs (AMD EPYC).", "Our DFT code, r²SCAN single point with Berry-phase polarisation, 61 runs (40 atoms, 140 k-points, spin-polarised): 56 s to 3.2 min each on 16 vCPUs, summing to 2.6 h.", "Our DFT code, HSE06 single point (40 atoms, 16 k-points, spin-polarised): 26 min on 16 vCPUs (AMD EPYC).", "Our DFT code, HSE06 DFPT permittivity and Born charges with their ground state (40 atoms, 16 k-points, spin-polarised): 83 min on 32 vCPUs (AMD EPYC).", "Together these used 160 vCPU-hours."]}}